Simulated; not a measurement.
{"subject": "a clean grain boundary", "material": "Al (fcc)", "boundary": "Σ75 (7-51)[11-2] symmetric tilt boundary", "method": "Plane-wave PAW DFT in our DFT code, at 0 K, without vibrations or spin–orbit coupling. The cell is a periodic bicrystal of 60 atoms, with two equivalent boundaries about 14 Å apart. r²SCAN relaxed its atoms (to 0.01 eV/Å, from a shaken start in place of the program's test for saddles) and its third vector, with the other two held at r²SCAN's bulk lattice. The boundary's energy is the bicrystal's excess over the perfect crystal, on the same k-points in the plane. The work of separation is the energy to part one boundary into two faces in the same repeat, so it has no plastic work and no larger reconstruction. The faces are as the cut leaves them, and may keep part of the boundary. r²SCAN relaxed the faces on a coarser mesh, and their energy is on the bicrystal's. The values in PBEsol and RPBE are single points on r²SCAN's structures, scaled evenly to each method's own bulk volume. The bicrystal's mesh has 224 k-points, a Gaussian smearing of 0.15 eV is extrapolated to none, and the smooth cutoff's middle is 450 eV in r²SCAN, 450 eV in PBEsol and 450 eV in RPBE. The search for lower electronic states was on for these energies.", "search": "Potentials only proposed the structures. 919 trials, many with annealing, varied the grains' slide and the boundary's number of atoms, in repeats of up to 2 coincidence cells. Most ran on the learned potential NEP89, and the learned potential PET-MAD ranked the best. The first two searches, which were independent, ended on the same energy. No other form came close on the potential, and r²SCAN relaxed this one. The cut is the weakest that the potential found among 36 flat and wavy ones.", "lab_check": "This sort missed its lab check, of clean boundaries in metals. The median of three of our higher-energy boundaries stood for a polycrystal. The energies were measured hot, and ours are at 0 K. Works of separation are unchecked.", "our_tests": "These are of samples from all our crystals. Of 62 boundaries searched again, about three times as long and from other seeds, 4 fell by 3 to 5% in energy and no other by over 1%. In 30, grains 1.7 times as thick changed the energy by 1.3% on average (at most 6.5%), and the excess volume by 0.03 Å (10% of its mean). Relaxing 13 again, with no symmetry and the program's own tolerances and test for saddles, left 12 within 0.5%, while one grain of the other transformed. On six, VASP's r²SCAN was within 3% of our DFT code's in the work of separation, and in the energy within 4%, or 0.003 J/m² for a twin of 0.02.", "geometry": {"relation": "The upper grain is the lower one turned by 180° about the boundary's normal.", "disorientation_deg": 23.1, "lower_grain's_directions": {"x": "[11-2]", "y": "[354]"}, "r²SCAN_lattice_constants_A": [3.995, 3.995, 3.995], "in_series": ["symmetric tilt about [11-2], at 23.1° (the tilt angle, which is 0° on (1-10))"]}, "boundary_energy_J_m2": {"r²SCAN": 0.56, "PBEsol": 0.456, "RPBE": 0.412}, "work_of_separation_J_m2": {"r²SCAN": 1.74, "PBEsol": 1.93, "RPBE": 1.46}, "agreement": "The methods agree on the sign of the boundary's energy, and span 26% of r²SCAN's value. The methods agree on the sign of the work of separation, and span 27% of r²SCAN's value.", "r²SCAN_plain_faces": {"about": "r²SCAN relaxed the perfect crystal's slab, 14 Å thick or more and in its smallest repeat, at the flat cut on this plane that the potential found weakest. Where the grains' planes differ, it's the mean of their two slabs. The work to those faces is the work of that cleaving less the boundary's energy.", "work_of_cleaving_the_perfect_crystal_J_m2": 2.29, "work_of_separation_to_those_faces_J_m2": 1.73}, "r²SCAN_form": {"about": "A bond joins atoms within 3.41 Å. An atom is disturbed if its nearest shells, of twelve or more atoms, lie, as a root mean square, over a tenth of the shortest bond from their places in either grain. A hole's radius is the distance from its middle to the nearest nucleus. Counts are for one boundary.", "excess_volume_A3_per_A2": 0.31, "repeat_in_coincidence_cells": 1, "repeat's_area_A2": 34.5, "the_boundary's_plane_is": "a glide plane", "disturbed_atoms_per_nm2": 28.9, "net_bonds_missing_per_nm2": 2.9, "bonds_cut_in_separation_per_nm2": 52.1, "shortest_distances_A": {"bicrystal": {"Al–Al": 2.63}, "bulk": {"Al–Al": 2.82}}, "roomiest_hole's_radius_A": {"bicrystal": 1.99, "bulk": 2.0}}, "r²SCAN_sites": {"about": "The 11 most disturbed of the boundary's unlike sites, and then the bulk's.", "columns": ["element", "height_over_the_boundary_A", "in_each_repeat", "bonds", "shortest_bond_A", "mean_bond_A", "voronoi_volume_A3"], "rows": [["Al", 0.65, 2, 11, 2.63, 2.8, 15.9], ["Al", 0.83, 2, 13, 2.71, 3.0, 18.1], ["Al", 1.97, 2, 11, 2.63, 2.78, 15.8], ["Al", 0.73, 2, 12, 2.8, 2.86, 16.5], ["Al", 2.45, 2, 12, 2.73, 2.92, 17.4], ["Al", 3.29, 2, 12, 2.66, 2.84, 15.8], ["Al", 2.17, 2, 12, 2.76, 2.85, 16.3], ["Al", 3.94, 2, 12, 2.75, 2.87, 16.7], ["Al", 4.62, 2, 12, 2.7, 2.83, 15.8], ["Al", 3.59, 2, 12, 2.74, 2.83, 16.1], ["Al", 5.38, 2, 12, 2.76, 2.84, 16.2], ["Al", "bulk", null, 12, 2.82, 2.82, 15.9]]}, "r²SCAN_structure": {"about": "The relaxed bicrystal, in Cartesian Å. One boundary lies at z = 14.15, and the other at about 0.", "cell": [[4.892, 0.0, 0.0], [-2.446, 7.062, 0.0], [0.0, 0.0, 28.295]], "atoms": ["Al 1.92 2.29 0.65", "Al -1.21 4.64 0.73", "Al 0.62 6.90 0.83", "Al -0.49 2.16 1.97", "Al 1.23 4.49 2.17", "Al -1.92 6.73 2.45", "Al 1.99 1.93 3.29", "Al -1.22 4.24 3.59", "Al 0.46 6.49 3.94", "Al -0.43 1.66 4.62", "Al 1.22 3.96 4.99", "Al -2.02 6.22 5.38", "Al 2.03 1.39 5.98", "Al -1.22 3.67 6.38", "Al 0.42 5.94 6.78", "Al 4.47 1.12 7.37", "Al 1.22 3.39 7.77", "Al 2.87 5.67 8.16", "Al 2.02 0.84 8.77", "Al 3.67 3.10 9.16", "Al 0.43 5.40 9.52", "Al 4.43 0.57 10.20", "Al 1.22 2.82 10.55", "Al 2.90 5.13 10.86", "Al 1.92 0.33 11.70", "Al 3.66 2.57 11.97", "Al 0.49 4.90 12.18", "Al 4.27 0.17 13.32", "Al 1.21 2.42 13.42", "Al 2.97 4.78 13.49", "Al 0.52 4.78 14.80", "Al 3.66 2.42 14.88", "Al 1.82 0.17 14.98", "Al 2.94 4.90 16.12", "Al 1.22 2.57 16.32", "Al 4.37 0.33 16.60", "Al 0.45 5.13 17.43", "Al 3.67 2.82 17.74", "Al 1.99 0.57 18.09", "Al 2.88 5.40 18.77", "Al 1.23 3.10 19.14", "Al 4.46 0.84 19.53", "Al 0.42 5.67 20.13", "Al 3.67 3.39 20.53", "Al 2.03 1.12 20.93", "Al -2.03 5.94 21.51", "Al 1.22 3.67 21.92", "Al -0.42 1.39 22.31", "Al 0.43 6.22 22.91", "Al -1.23 3.96 23.30", "Al 2.02 1.66 23.67", "Al -1.99 6.49 24.35", "Al 1.22 4.24 24.70", "Al -0.45 1.93 25.01", "Al 0.52 6.73 25.85", "Al -1.22 4.49 26.12", "Al 1.96 2.16 26.32", "Al -1.82 6.90 27.46", "Al 1.24 4.64 27.56", "Al -0.52 2.29 27.64"]}, "run_times": ["search for the boundary's low forms, on the learned potential NEP89 (in LAMMPS) and the learned potential PET-MAD, 2 runs: 370 to 400 s each on 16 vCPUs (AMD EPYC).", "r²SCAN relaxation of the bulk, in our DFT code (1 atoms): 8 s on 16 vCPUs (AMD EPYC).", "r²SCAN relaxation of one form of the boundary, with single points of it and of the perfect crystal, in our DFT code (60 atoms): 307 s on 16 vCPUs (AMD EPYC 9755).", "r²SCAN single points of the bicrystal and the perfect crystal, in our DFT code (60 atoms): 579 s on 16 vCPUs (Intel Xeon).", "search for the weakest cut, on the learned potential PET-MAD (60 atoms): 82 s on 16 vCPUs (AMD EPYC).", "r²SCAN relaxation and single point of the cleaved cell, in our DFT code, 2 runs (31 to 60 atoms): 205 to 1,092 s each on 16 vCPUs (Intel Xeon).", "PBEsol relaxation of the bulk, in our DFT code (1 atoms): 8 s on 16 vCPUs (AMD EPYC).", "PBEsol single points of the bicrystal and the perfect crystal, in our DFT code (31 atoms): 213 s on 16 vCPUs (Intel Xeon 6975P-C).", "PBEsol single point of the cleaved cell, in our DFT code (60 atoms): 244 s on 16 vCPUs (Intel Xeon).", "RPBE relaxation of the bulk, in our DFT code (1 atoms): 9 s on 16 vCPUs (AMD EPYC).", "RPBE single points of the bicrystal and the perfect crystal, in our DFT code (60 atoms): 227 s on 16 vCPUs (AMD EPYC).", "RPBE single point of the cleaved cell, in our DFT code (60 atoms): 438 s on 16 vCPUs (Intel Xeon).", "search for the perfect crystal's weakest flat cut, on the learned potential PET-MAD (31 atoms): 24 s on 8 vCPUs (AMD EPYC)."]}